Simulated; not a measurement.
{"formula": "V5Mo4Cr", "space_group": "P4/mmm", "property": "Bader charges", "method": {"name": "r²SCAN, with Bader's analysis of the density", "program": "our DFT code", "known_error": "In our tests on over 100 crystals, our DFT code's and VASP's mean charges of an element differed by 0.01 e in the median, and by about 0.3 e at most, in perchlorates, where our DFT code's match a calculation with all the electrons."}, "notes": ["Sites are numbered by element in the order of the structure's list, and are given only where an element's atoms differ by 0.05 e or more.", "A Bader charge is not an oxidation state: in a salt it's usually smaller, and in an alloy it also counts how the atoms share the space.", "Our own script averages the atoms' charges, and gives any maximum of the density on a bond between two like atoms of a non-metal or metalloid to those atoms.", "Electrons between the atoms, as in an electride, count as an atom's unless the density has a maximum there.", "The remaining notes are on the crystal's structure and ground state.", "r²SCAN puts the magnetic metals Cr, Fe and Co too low in energy beside many of their compounds, so one that has been made can seem unstable, most of all where that element is among its competing phases.", "r²SCAN can give a metal moments that are too large, or that the real one lacks, and can choose the wrong order."], "caution": "The crystal's structure or ground state is in some doubt; see the notes after the results.", "values": {"mean_charges_e": {"V": 0.6, "Mo": -0.66, "Cr": -0.35}, "charges_of_unlike_sites_e": {"V1": 0.64, "V2": 0.64, "V3": 0.55}, "mean_basin_volumes_Å3": {"V": 10.9, "Mo": 17.8, "Cr": 14.3}}, "structure": {"cell": {"a": 3.038, "c": 15.187}, "sites": [["V", "1a", 0, 0, 0], ["V", "2g", 0, 0, 0.2024], ["V", "2g", 0, 0, 0.4041], ["Mo", "2h", 0.5, 0.5, 0.1011], ["Mo", "2h", 0.5, 0.5, 0.3033], ["Cr", "1d", 0.5, 0.5, 0.5]], "relaxed_in": "r²SCAN", "starting_structure": "a calculated one from the Alexandria database"}, "ground_state": {"method": "r²SCAN", "program": "our DFT code", "energy_above_hull_meV_per_atom": 28, "magnetic_order": "ferrimagnetic", "kind_of_order_is_decided_in_this_method": false}, "notes_on_the_results": {"notes": ["The remaining notes are on the crystal's structure and ground state.", "The magnetic order is undecided, since the lowest states are too close to rank with confidence."]}, "run_times": {"this_property": ["Our DFT code, r²SCAN single point with Bader charges (10 atoms, 676 k-points, spin-polarised): 29 s on 16 vCPUs (AMD EPYC)."]}}